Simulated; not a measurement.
{"property": "capture of carriers at a defect's level", "host": "β-Ga₂O₃", "formula": "Ga2O3", "space_group": "C2/m", "defect": "Mg on a site of Ga next to N on a site of O", "symbol": "Mg_Ga–N_O", "level": "(+3/+2)", "lies_on": "site 1 of O's 3 kinds (3 Ga at a mean 1.91 Å in the crystal) and site 2 of Ga's 2 kinds (6 O at a mean 2.00 Å in the crystal)", "series": ["Capture at the levels of Mg_Ga–N_O in β-Ga₂O₃", "Capture at the (+3/+2) level of Mg_Ga in β-Ga₂O₃, alone and with a neighbouring defect", "Capture at the (+3/+2) level of N_O in β-Ga₂O₃, alone and with a neighbouring defect"], "method": "Every value is calculated by DFT, and not measured, in our plane-wave PAW DFT code. Each is under its method's name: the screened hybrid HSE06; DD-r²SCAN, which is r²SCAN with a share of 1/ε∞ = 0.265 of unscreened exact exchange; the middle-range hybrid HISS; or plain r²SCAN, whose gap is too narrow. The cell has 170 sites, on r²SCAN's lattice, with one mean-value k-point and smooth cutoffs centred on 510 eV (HSE06 and HISS) and 540 eV (DD-r²SCAN and r²SCAN). Each charge's start came from a search of many sites, shapes and spins in r²SCAN and HSE06, on an earlier build. HSE06 relaxed those starts. To find two states that a downhill path joins, one charge's structure is then given the other charge and relaxed. Each method relaxed both states at those spins, and followed each along the line through the minima, with closed shells kept unpolarised. Lower electronic states were searched for at both minima's structures, and not at the other points. The points take a looser SCF tolerance than the default, which moved a test's energy by under 0.2 meV. Where the carrier leaves its orbital on the defect, the difference of the two curves is extended as a straight line. Levels have Kumagai and Oba's correction (Phys. Rev. B 89, 195205), and count from that method's own band edges. The ions beyond the cell are added, as a second vibration that a point charge displaces, to the relaxation energies, Huang–Rhys factors, light, barriers and cross-sections. Cross-sections follow Alkauskas, Yan and Van de Walle (Phys. Rev. B 90, 075202), on each method's anharmonic curves. All take HSE06's electron–phonon coupling with the bands within 26 meV of the edge, uncorrected for the cell's charge, and a point charge's Sommerfeld factor at HSE06's harmonic mean mass. That analysis is by our own code. There is no spin–orbit coupling, dispersion term, vibrational entropy or narrowing of the gap by vibrations.", "lab_check": {"result": "This kind missed most of the marks that were set before it was compared with measurements. Only its levels passed. The figures are HSE06's, mostly for Si, Ge and GaN, and no gate oxide or silicon nitride was checked.", "levels": "Passed in HSE06 and DD-r²SCAN, and missed in the other two. 55 of 57 were found, and missed by 0.13 eV on average (10% of the gap), and by up to 0.67. DD-r²SCAN's missed by 0.13, HISS's by 0.18 and r²SCAN's by 0.28. Differences within a host missed by 0.14 eV, which is 90% of their mean size, though those over 0.2 eV had the right sign in 93% of pairs. The only three in oxides (Ga₂O₃ and ZnO) were all about 0.4 eV too shallow (34 to 71% of their depth). HSE06's gaps of GaN and AlN are 8% too narrow, and the other hybrids' 5 to 16% too wide. Oxides' gaps may be further off.", "relaxation_energies": "Missed. 20 were too large by 0.17 eV on average (53% of the measured mean), as an offset and not a factor, and the other hybrids' were larger still. In GaN about 0.07 eV of that comes from how the measured ones are defined. Changes within a host were good to 28%, and those over 0.1 eV had the right sign in 96% of pairs. Ten phonon energies were 37% too low, largely as they leave out the ions beyond the cell.", "light": "Missed. All 16 energies were too low, by 0.45 eV on average (17%; DD-r²SCAN's missed by 12% and HISS's by 11%) and by up to 1.3 in ZnO, though changes over 0.2 eV within a host all had the right sign. Ten widths in GaN were within 11% on average, but their order was unreliable.", "cross_sections": "Missed badly. 30 of 44 got a value. The 16 that release under three times their relaxation energy were off by a median factor of 10, and by up to 10⁵. The other 14 were off by a median factor of about 6,000, and by up to 10¹⁰ or more, nearly all too low, as were all 7 at attractive centres.", "barriers": "Missed. The cross-sections' own had a value for only 11, which missed by 0.02 eV on average, or as much as their size. Of the 16 classical barriers on the curves, 8 were under 0.1 eV, and the rest were 0.12 to 2.3 eV. So a high barrier or a small cross-section here doesn't show that the real capture is slow."}, "known_error": "A random sample, of 69 levels of 25 defects, was repeated in HSE06 in a cell about twice as large, at one k-point. In gaps over 2 eV the levels moved by 0.3% of the gap on average, the relaxation energies by 1.5% of their mean and the barriers by 5% of theirs. In narrower gaps those were 1.3%, 7% and 27%, the last mostly in a few cases. Cross-sections typically moved under twofold, but at worst by over 10⁵ (in Ge). By the later, fuller set of those repeats, about one in nine distances between the minima, and one in seven Huang–Rhys factors, moved by 10% or more. Searching 26 crossings in all coordinates changed their barriers by about 20% of their mean, and lowered 5 by over 0.1 eV. In a small cell, VASP's HSE06 repeated 172 sums of the two relaxation energies to 0.3% of their mean in the wider gaps, and to 0.5% in the narrower. In one more it ended in another electronic state, and was 55% higher. A barrier that rests on an extended curve is rough. Searching 61 defects again, with three times the random moves, found a lower state at 7 of their 183 stable charges (4%).", "definitions": "Q is the mass-weighted distance along the straight line from the higher charge's minimum (x = 0) to the lower's (x = 1). A charge's relaxation energy is its energy at the other's structure above its own minimum. Its phonon energy is from the cell's curvature along Q about that minimum, and its Huang–Rhys factor counts the phonons in its relaxation. A barrier on the curves is the least classical energy at which the two states meet, with the carrier at its band's edge. Tunnelling or a crossing off the line can make a real activation energy far lower, and a repulsive centre's field adds to it. Marcus's is (released − λ)²/4λ, for the mean relaxation energy λ, where the two are within twofold. A capture is inverted if it releases more than the final charge's relaxation energy. Light's energies are vertical ones, between the level and that band's edge. They're given where they lie in the gap and both charges keep the carrier on the defect, and don't show that it glows. A width is at half height, for a Gaussian. It takes one vibration along the line for all those in the cell, and so is narrower than they would give wherever soft and stiff ones both take part. A cross-section is for direct capture by many phonons alone, into one final structure, and is the coefficient over √(3kT/m), with the density-of-states mass. It leaves out capture through excited or hydrogen-like states, other vibrations, Auger capture and light, so a real one can be far larger. The carrier is taken to be in its band, though many oxides trap holes by themselves. A host's atom between the sites, with an empty site beside it, has sometimes just swung aside by about 1 Å, with its bonds whole. A small v is a vacancy.", "notes_with_values_in_HSE06_unless_they_name_another_method": ["In this host HSE06 traps a hole with no defect, about 0.24 eV from its band's edge. So a defect binds one only by as much as its level is deeper than that.", "Some of these results are doubtful; see the notes after them."], "band_gap_eV": {"HSE06": 4.21, "DD-r²SCAN": 5.54, "HISS": 5.39, "r²SCAN": 3.02}, "level_above_valence_band_eV": {"HSE06": 1.5, "DD-r²SCAN": 2.26, "HISS": 2.16, "r²SCAN": 0.6}, "distance_between_the_minima_u½Å": {"HSE06": 2.7, "DD-r²SCAN": 2.76, "HISS": 2.77, "r²SCAN": 2.65}, "longest_move_of_an_atom_Å": {"HSE06": 0.26, "DD-r²SCAN": 0.27, "HISS": 0.27, "r²SCAN": 0.25}, "part_of_each_relaxation_energy_from_ions_beyond_the_cell_eV": 0.3, "states": [{"charge": 3, "net_spin_μB": 1, "structure_in_HSE06": "One Mg lies 0.35 Å from a 6-fold site of Ga, with 5 O at 1.93 to 2.17 Å. One N lies between the sites, with 2 O at 1.33 Å and 1 Ga at 2.16 Å. A 3-fold site of O is empty, 2.21 Å from the Mg and 1.66 Å from the N. Those two atoms are 2.62 Å apart. Of the host's other atoms, these have drawn apart: O–Ga from 1.94 to 2.57 Å and Ga–O from 1.94 to 3.05 Å.", "relaxation_is_a_rough_one_from_an_extended_curve_in": "r²SCAN", "relaxation_energy_eV": {"HSE06": 1.61, "DD-r²SCAN": 1.72, "HISS": 1.75, "r²SCAN": 1.43}, "phonon_energy_meV": {"HSE06": 37, "DD-r²SCAN": 38, "HISS": 38, "r²SCAN": 37}, "Huang_Rhys_factor": {"HSE06": 39.0, "DD-r²SCAN": 41.0, "HISS": 42.0, "r²SCAN": 34.0}}, {"charge": 2, "net_spin_μB": 0, "structure_in_HSE06": "One Mg lies on a 6-fold site of Ga, with 5 O at 1.96 to 2.06 Å and 1 N at 2.26 Å. One N lies between the sites, with 2 O at 1.43 to 1.44 Å, 1 Ga at 2.00 Å and 1 Mg at 2.26 Å. A 3-fold site of O is empty, 2.10 Å from the Mg and 1.42 Å from the N. Those two atoms are 2.26 Å apart. Of the host's other atoms, these have drawn apart: O–Ga from 1.94 to 2.59 Å and Ga–O from 1.94 to 2.96 Å.", "relaxation_energy_eV": {"HSE06": 1.65, "DD-r²SCAN": 1.73, "HISS": 1.75, "r²SCAN": 1.56}, "phonon_energy_meV": {"HSE06": 42, "DD-r²SCAN": 43, "HISS": 43, "r²SCAN": 42}, "Huang_Rhys_factor": {"HSE06": 36.0, "DD-r²SCAN": 37.0, "HISS": 37.0, "r²SCAN": 34.0}}], "electron_capture": {"reaction": "Mg_Ga–N_O(+3) + e⁻ → Mg_Ga–N_O(+2)", "centre": "attractive", "energy_released_eV": {"HSE06": 2.71, "DD-r²SCAN": 3.28, "HISS": 3.23, "r²SCAN": 2.42}, "Marcus's_barrier_eV": {"HSE06": 0.18, "DD-r²SCAN": 0.35, "HISS": 0.31, "r²SCAN": 0.14}, "emitted_light_eV": {"HSE06": 1.06, "DD-r²SCAN": 1.55, "HISS": 1.48, "r²SCAN": 0.86}, "its_width_at_0_K_eV": {"HSE06": 0.62, "DD-r²SCAN": 0.63, "HISS": 0.64, "r²SCAN": 0.6}, "absorbed_light_that_frees_the_carrier_eV": {"DD-r²SCAN": 5.0, "HISS": 4.99}, "doubts_on_the_cross_section": "An attractive centre often captures much faster through its hydrogen-like states.", "direct_multiphonon_cross_section_at_300_K_cm²": {"HSE06": 1.7e-16, "DD-r²SCAN": 1.1e-18, "HISS": 3.4e-18, "r²SCAN": 6.6e-16}, "its_range_among_the_hybrids_in_decades": 2.2, "in_HSE06": {"coupling_eV_per_u½Å": 0.012, "coupling_taken_at": "Mg_Ga–N_O(+2)", "Sommerfeld_factor_at_300_K": 23.0, "coefficient_at_300_K_cm³_per_s": 3.9e-09, "cross_section_cm²": {"150 K": 1.1e-16, "450 K": 3.4e-16}, "its_activation_energy_near_300_K_eV": 0.04}}, "hole_capture": {"reaction": "Mg_Ga–N_O(+2) + h⁺ → Mg_Ga–N_O(+3)", "centre": "repulsive", "energy_released_eV": {"HSE06": 1.5, "DD-r²SCAN": 2.26, "HISS": 2.16, "r²SCAN": 0.6}, "barrier_on_the_curves_eV": {"HSE06": 0.0, "DD-r²SCAN": 0.05, "HISS": 0.03}, "Marcus's_barrier_eV": {"HSE06": 0.0, "DD-r²SCAN": 0.04, "HISS": 0.02, "r²SCAN": 0.13}, "emitted_light_eV": {"DD-r²SCAN": 0.54, "HISS": 0.4}, "absorbed_light_that_frees_the_carrier_eV": {"HSE06": 3.15, "DD-r²SCAN": 3.99, "HISS": 3.91, "r²SCAN": 2.16}, "doubts_on_the_cross_section": "A point charge overstates the repulsion of so heavy or weakly screened a carrier.", "direct_multiphonon_cross_section_at_300_K_cm²": {"HSE06": 1.2e-24, "DD-r²SCAN": "under 1e-24", "HISS": "under 1e-24", "r²SCAN": "under 1e-24"}, "in_HSE06": {"coupling_eV_per_u½Å": 0.0042, "coupling_taken_at": "Mg_Ga–N_O(+3)", "Sommerfeld_factor_at_300_K": 2.8e-09, "coefficient_at_300_K_cm³_per_s": 7.2e-18, "cross_section_cm²": {"150 K": "under 1e-24", "450 K": 1.6e-23}}}, "agreement_between_methods": {"the_level_lies": {"in the gap's lower half": "HSE06, DD-r²SCAN, HISS and r²SCAN"}, "the_lower_barrier_on_the_curves_is": {"the hole's": "HSE06, DD-r²SCAN and HISS", "neither, within 0.05 eV or both too high": "r²SCAN"}, "the_electron's_capture_is": {"inverted": "HSE06, DD-r²SCAN, HISS and r²SCAN"}, "the_hole's_capture_is": {"not inverted": "HSE06 and r²SCAN", "inverted": "DD-r²SCAN and HISS"}, "range_of_λ_among_the_hybrids_as_percent_of_its_mean": 7}, "atoms_in_HSE06": {"orbital_that_takes_the_carrier": "By Löwdin's projections at x = 0.5 and one k-point, which can make like atoms differ, it has 57% on N1 (mostly p), 13% on O2 (mostly p) and 12% on O1 (mostly p), and 1% on the half of the atoms that is furthest from the defect.", "bonds_and_near_distances_that_change_most_Å_from_+3_to_+2": ["Mg1–N1 2.620 → 2.265", "Ga1–N1 2.163 → 1.999", "O2–Mg1 2.171 → 2.056", "O1–N1 1.330 → 1.441", "Ga3–O2 1.981 → 1.873", "Ga4–O1 2.252 → 2.153"], "columns": "atom | place at x = 0, in Å from the defect's middle | move to x = 1, in Å | moments at x = 0 and 1, in μB | Bader charges likewise", "nearest_atoms": ["Mg1 | -0.58 0.64 1.25 | 0.10 -0.03 -0.11 | 0.01 0.00 | 1.75 1.75", "N1 | 0.68 0.30 -1.02 | -0.12 -0.12 0.19 | 0.55 0.00 | 0.14 -0.28", "O1 | 2.00 0.37 -1.19 | -0.05 -0.06 0.00 | 0.15 0.00 | -0.81 -0.91", "O2 | 0.19 1.46 -0.60 | -0.08 0.05 -0.01 | 0.16 0.00 | -0.82 -0.92", "O3 | -2.35 0.57 0.48 | 0.01 -0.01 0.01 | 0.00 0.00 | -1.41 -1.40", "O4 | -0.64 2.25 2.37 | 0.01 -0.03 -0.03 | 0.00 0.00 | -1.40 -1.40", "O5 | -0.64 -1.03 2.34 | 0.02 0.01 -0.01 | 0.00 0.00 | -1.40 -1.40", "O6 | 1.41 0.58 1.70 | 0.06 0.02 0.05 | 0.00 0.00 | -1.39 -1.39", "Ga1 | -0.59 -0.86 -2.33 | 0.06 0.07 0.13 | 0.01 0.00 | 1.94 1.92", "Ga2 | -0.53 -2.64 1.19 | 0.01 0.01 0.00 | 0.00 0.00 | 2.01 2.01", "Ga3 | -0.65 2.11 -2.28 | 0.02 -0.01 0.05 | 0.02 0.00 | 1.98 1.98", "Ga4 | 2.72 -1.07 -2.77 | -0.06 0.03 0.06 | 0.01 0.00 | 2.05 2.05"]}, "curves_in_HSE06": {"columns": "x | Q in u½Å | the cell's energy in eV above its own minimum, of Mg_Ga–N_O(+3) | of Mg_Ga–N_O(+2). Brackets mark a point that the curve leaves out, as one charge's electrons are changing their state there or before it, and a dash one that wasn't obtained.", "points": ["-1.63 | -4.39 | 2.568 | –", "-1.14 | -3.09 | 1.371 | (4.366)", "-0.72 | -1.94 | 0.578 | 3.291", "-0.33 | -0.89 | 0.129 | 2.225", "0.00 | 0.00 | 0.000 | 1.352", "0.25 | 0.68 | 0.078 | 0.796", "0.50 | 1.35 | 0.321 | 0.368", "0.75 | 2.03 | 0.734 | 0.095", "1.00 | 2.70 | 1.317 | 0.000", "1.31 | 3.53 | (2.188) | 0.153", "1.60 | 4.33 | (2.730) | 0.612", "1.90 | 5.13 | – | 1.413", "2.20 | 5.95 | – | 2.617"]}, "host_crystal": {"primitive_cell_Å": ["0.0000 3.0398 0.0000", "-1.3888 0.0000 5.6410", "6.1283 -1.5199 0.0022"], "supercell_matrix": [[-2, -2, -1], [-4, 1, 0], [1, -1, -2]], "nearest_image_Å": 12.6, "means_over_directions_in_r²SCAN": {"optical_permittivity": 3.78, "static_permittivity": 11.0, "mean_longitudinal_optical_phonon_meV": 80}, "masses_of_one_band_and_valley_in_HSE06": {"electron": {"density_of_states": 0.27, "harmonic_mean": 0.27}, "hole": {"density_of_states": 3.7, "harmonic_mean": 3.6}}}, "notes_on_the_results": {"notes_with_values_in_HSE06_unless_they_name_another_method": ["In Mg_Ga–N_O(+3), N has left its site.", "In Mg_Ga–N_O(+2), N has left its site.", "Mg_Ga–N_O(+2) is never the lowest charge if another defect of the same atoms counts at +1 (a negative U), by at least 0.01 eV: +3 and +1 are equal at 1.49 eV from the valence band's edge."]}, "run_times": ["HSE06 relaxation and search for lower electronic states in our DFT code, 3 runs (170 atoms): 24 to 40 s each on one H100.", "HSE06 in our DFT code: both charges' relaxations, the points of both curves, and the searches for lower electronic states (170 atoms): 206 s on one H100.", "HSE06 relaxation of the perfect supercell, and band edges in the primitive cell, in our DFT code (170 atoms): 19 s on one H200.", "HSE06 electron–phonon couplings with the band edges in our DFT code (170 atoms): 204 s on one H100.", "DD-r²SCAN in our DFT code: both charges' relaxations, the points of both curves, and the searches for lower electronic states (170 atoms): 234 s on one H100.", "DD-r²SCAN relaxation of the perfect supercell, and band edges in the primitive cell, in our DFT code (170 atoms): 17 s on one H200.", "HISS in our DFT code: both charges' relaxations, the points of both curves, and the searches for lower electronic states (170 atoms): 301 s on one H100.", "HISS relaxation of the perfect supercell, and band edges in the primitive cell, in our DFT code (170 atoms): 51 s on one H200.", "r²SCAN in our DFT code: both charges' relaxations, the points of both curves, and the searches for lower electronic states (170 atoms): 915 s on 32 vCPUs (Intel Xeon 6975P-C).", "r²SCAN relaxation of the perfect supercell, and band edges in the primitive cell, in our DFT code (170 atoms): 20 s on 32 vCPUs (AMD EPYC)."]}